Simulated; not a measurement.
{"step": "CH2C* → CHC* + H*", "face": "Mo(111)", "about": "Part of a network of reactions for the thermal atomic layer deposition of Mo on itself. The slab was cut from the crystal at rev-vdW-DF2's lattice (a = 3.149 Å), and is 9.7 Å thick, with its lowest 50% of atoms held. In rev-vdW-DF2 its surface energy is 8% above that of the lowest face that was tried, (110). In rev-vdW-DF2's tests of this slab with Cl, CO and an adatom, a finer k-mesh than the energies' moved an energy of adsorption by up to 0.03 eV (1.5%), a wider cell (where the site was the same) by 0.010 eV (0.6%), and more held layers by 0.06 eV (3.7%), where the percentages are of those energies' mean size.", "method": "Plane-wave PAW DFT in our DFT code. rev-vdW-DF2 made the structures and vibrations, from starts that learned potentials proposed, and r²SCAN+rVV10, optB88-vdW and RPBE are single points on those structures. optB88-vdW is close kin to rev-vdW-DF2, so their agreement shows little, and RPBE has no dispersion, so it binds large fragments too weakly. A star marks what is adsorbed. Each fragment is alone in its cell on a clean face, where a film that grows is crowded and rough. Energies are electronic, with no zero-point energy unless they say so. The slab is Mo84, with its lowest 42 atoms held, in a cell of 1.20 nm² by 25 Å, with a dipole correction. Its k-mesh is 2×2 shifted for structures and 3×3 shifted for energies, which are extrapolated from a Gaussian smearing of 0.2 eV. Each energy had a search for lower electronic states. rev-vdW-DF2's also tested for a magnet, and the other methods have spin only where it found one. Wavenumbers are with the slab held still, so by the reduced mass the stretch of a bond to one of its atoms is too low, by up to about half where that atom is much the lighter. Reactants and products are each at their lowest found, and apart, from runs that aren't among those timed here. Atoms count as bonded within 1.22 times the sum of their covalent radii plus 0.1 Å, and hollows of different stacking aren't told apart.", "search": "The learned potential PET-MAD began 18 scans and 40 guesses with the bonds half made, and refined the lowest, which it also tried at 24 other places. Another learned potential climbed from 32 copies of the lowest tops. DFT tried 2 of the lowest paths, and a lower one may exist. Moves between sites and conformers are taken to be faster than the step. One calculator jumped between all these structures, which is the likely cause of any warning on its trajectory's energy.", "known_errors": ["Against 15 barriers of small molecules on Ru, Rh, Ir and NiAl, derived from measurements (three are those of functionals that match molecular beams, one of them RPBE), the mean absolute error was 0.41 eV (46% of the mean size) in rev-vdW-DF2, 0.50 (55%) in r²SCAN+rVV10, 0.35 (39%) in optB88-vdW and 0.16 (18%) in RPBE. On average rev-vdW-DF2 put the 7 from the gas 0.56 eV (77%) too low, the 5 splittings on the surface 0.29 eV (31%) too low and the 3 recombinations 0.28 eV (22%) too high. In rev-vdW-DF2, 29 differences between them of over 0.2 eV (0.87 on average) were 58% off, and 86% had the right sign. So rev-vdW-DF2 missed our pass mark (0.2 eV and 25%, with differences under 50% off and 85% right in sign). RPBE met it. Trends between faces are barely tested. No measured case had a halogen, a precursor or a large ligand, or was on Mo or a silicide.", "A random 162 steps were searched again on PET-MAD alone, about three times as hard and from another seed. In rev-vdW-DF2 its top was over 0.1 eV lower (about 14% of a typical barrier) in 24, and that much higher in 11. Only 10 of the lower ones were converged saddles that lead to the products, and those were at most 0.5 eV lower.", "As a test of the program alone, VASP made r²SCAN+rVV10 single points on the same structures for 1099 steps of smaller fragments without spin. Its barriers differed from our DFT code's by a mean 0.004 eV (0.6% of their mean size), and by at most 0.03."], "outcome": "The top is a saddle that was converged on DFT's forces, with a negative curvature along its mode. DFT relaxations from its two sides gave the structures before and after it. Those could stop at 0.05 eV/Å, so either may be a shelf and no true minimum.", "top_above_the_reactants_eV": {"rev-vdW-DF2": 0.3, "r²SCAN+rVV10": 0.23, "optB88-vdW": 0.45, "RPBE": 0.51, "range": "0.28 eV, 75% of their mean size (0.22 eV without RPBE)"}, "reaction_energy_eV": {"rev-vdW-DF2": -0.67, "r²SCAN+rVV10": -0.82, "optB88-vdW": -0.56, "RPBE": -0.49, "range": "0.33 eV, 52% of their mean size (0.26 eV without RPBE)", "signs": "agree"}, "rates": {"about": "By transition-state theory, at kT/h over the highest in free energy of the top and the two sides, with no tunnelling, diffusion or count of equivalent paths. Where two fragments meet, a constant is per site, and is to be multiplied by both coverages. The adsorbate's atoms vibrate harmonically on a rigid slab, with imaginary modes and those under 50 cm⁻¹ raised to that, which understates the entropy of what is loosely bound.", "°C": [200, 300, 400], "forward": {"rev-vdW-DF2_zero_point_change_to_the_top_eV": -0.17, "rev-vdW-DF2_prefactor_over_the_top_at_300_°C_per_s": "4.8e+12", "log10_rate_constant_per_s": {"rev-vdW-DF2": [11.2, 11.5, 11.7], "r²SCAN+rVV10": [12.0, 12.2, 12.3], "optB88-vdW": [9.7, 10.2, 10.6], "RPBE": [9.0, 9.7, 10.1], "range": [3.0, 2.5, 2.2], "range_without_RPBE": [2.3, 2.0, 1.7]}}, "backward": {"rev-vdW-DF2_zero_point_change_to_the_top_eV": 0.0, "rev-vdW-DF2_prefactor_over_the_top_at_300_°C_per_s": "7.0e+12", "log10_rate_constant_per_s": {"rev-vdW-DF2": [2.5, 4.3, 5.6], "r²SCAN+rVV10": [1.7, 3.7, 5.0], "optB88-vdW": [2.1, 4.0, 5.4], "RPBE": [2.2, 4.0, 5.4], "range": [0.8, 0.6, 0.6], "range_without_RPBE": [0.8, 0.6, 0.6]}}}, "in_rev-vdW-DF2": {"apart": {"CH2C*": "C to 4 Mo; C to 1 Mo", "CHC*": "C to 4 Mo (×2)", "H*": "H to 2 Mo"}, "along_the_path": {"before": {"eV_against_the_top_on_the_structures_mesh": -0.1, "parting_C2–H4_Å": 1.18, "bonded": "C to 4 Mo (×2); H to 1 Mo"}, "top": {"eV_against_the_top_on_the_structures_mesh": 0.0, "parting_C2–H4_Å": 1.48, "bonded": "C to 4 Mo (×2); H to 2 Mo"}, "after": {"eV_against_the_top_on_the_structures_mesh": -0.88, "parting_C2–H4_Å": 2.97, "bonded": "C to 4 Mo (×2); H to 3 Mo"}}, "at_the_top": {"bonds_to_the_slab_Å": {"C1–Mo(s)": [2.13, 2.2, 2.22, 2.25], "C2–Mo(s)": [2.28, 2.38, 2.41, 2.44], "H4–Mo(s)": [1.95, 1.99]}, "own_bonds_Å": {"C1–C2": 1.44, "C2–H3": 1.12}, "bader_charge_e": -1.54, "bader_charges_e": {"C1": -0.87, "C2": -0.51, "H3": 0.03, "H4": -0.19}, "work_function_eV": {"clean": 4.27, "with_it": 4.2}, "d_band_centre_of_the_bonded_atoms_when_clean_eV": -0.16, "largest_move_of_a_slab_atom_Å": 0.16, "wavenumbers_cm-1": "818i 289 312 405 413 464 808 963 1001 1097 1312 2689", "structure_Å": "C1 0.00 0.00 0.51; C2 -0.43 -1.36 0.73; H3 -1.07 -1.58 1.63; H4 0.63 -2.33 1.07; Mo(s) -0.67 -0.73 -1.45; Mo(s) 1.17 1.33 -0.67; Mo(s) -1.44 1.62 0.03; Mo(s) 1.85 -1.19 0.05; Mo(s) 0.25 -3.24 -0.67; Mo(s) -2.36 -2.62 0.02"}}, "run_times": ["a search for a fragment's poses with the learned potential PET-MAD (88 atoms): 113 s on 16 vCPUs (AMD EPYC).", "a search for a step's saddles with the learned potential PET-MAD (88 atoms): 659 s on 16 vCPUs (AMD EPYC).", "rev-vdW-DF2 search for a saddle and its ends in our DFT code, with the learned potential PET-MAD choosing the steps (88 atoms): 588 s on 16 vCPUs (AMD EPYC).", "rev-vdW-DF2 relaxation of a slab in our DFT code (84 atoms): 71 s on 16 vCPUs (Intel Xeon).", "rev-vdW-DF2 single point on a slab in our DFT code, with a search for lower electronic states, 3 runs (84 to 88 atoms): 55 to 929 s each on 16 vCPUs (AMD EPYC, Intel Xeon).", "r²SCAN+rVV10 single point on a slab in our DFT code, with a search for lower electronic states, 2 runs (84 to 88 atoms): 183 to 309 s each on 16 vCPUs (AMD EPYC, Intel Xeon).", "optB88-vdW single point on a slab in our DFT code, with a search for lower electronic states, 2 runs (84 to 88 atoms): 81 to 152 s each on 16 vCPUs (Intel Xeon).", "RPBE single point on a slab in our DFT code, with a search for lower electronic states, 2 runs (84 to 88 atoms): 68 to 168 s each on 16 vCPUs (AMD EPYC, Intel Xeon).", "searches for saddles and their ends with a learned potential, and not DFT (88 atoms): 28 s on one shared H100.", "rev-vdW-DF2 force constants of an adsorbate by finite differences in our DFT code (88 atoms): 804 s on 16 vCPUs (AMD EPYC)."]}